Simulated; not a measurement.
{"formula": "K2La2PaSe6", "space_group": "C2/m", "property": "Bader charges", "method": {"name": "r²SCAN+rVV10, with Bader's analysis of the density", "program": "our DFT code", "known_error": "In our tests on over 100 crystals, our DFT code's and VASP's mean charges of an element differed by 0.01 e in the median, and by about 0.3 e at most, in perchlorates, where our DFT code's match a calculation with all the electrons."}, "notes": ["A Bader charge is not an oxidation state: in a salt it's usually smaller, and in an alloy it also counts how the atoms share the space.", "Our own script averages the atoms' charges, and gives any maximum of the density on a bond between two like atoms of a non-metal or metalloid to those atoms.", "The values leave out spin–orbit coupling.", "The remaining notes are on the crystal's structure and ground state.", "Few compounds of Pa have been made, so a missing competing phase is likelier than usual.", "A partly filled 5f shell has several states in r²SCAN, and a calculation can end in one that is up to 0.1 eV per atom above the lowest, with another gap and another ranking of the magnetic orders.", "r²SCAN puts the filled 5f levels of protactinium too high and the empty ones too low, so the real gap may be much wider than r²SCAN's.", "With spin–orbit coupling a gap in r²SCAN+rVV10 is usually too narrow, so it needn't be nearer the real one than the gap without.", "r²SCAN+rVV10 can choose the wrong magnetic order, or give one to a crystal that really has none."], "caution": "The crystal's structure or ground state is in some doubt; see the notes after the results.", "values": {"mean_charges_e": {"K": 0.82, "La": 1.85, "Pa": 2.12, "Se": -1.24}, "mean_basin_volumes_Å3": {"K": 22.5, "La": 22.4, "Pa": 21.6, "Se": 41.8}}, "structure": {"cell": {"a": 7.56, "b": 12.969, "c": 8.001, "beta": 108.5}, "sites": [["K", "4g", 0, 0.1702, 0], ["La", "4h", 0, 0.3344, 0.5], ["Pa", "2c", 0, 0, 0.5], ["Se", "4i", 0.2456, 0, 0.2909], ["Se", "8j", 0.2296, 0.1608, 0.7089]], "relaxed_in": "r²SCAN+rVV10", "starting_structure": "a calculated one from the Alexandria database"}, "ground_state": {"method": "r²SCAN+rVV10", "program": "our DFT code", "energy_above_hull_meV_per_atom": 45, "magnetic_order": "ferromagnetic", "kind_of_order_is_decided_in_this_method": false}, "notes_on_the_results": {"notes": ["The basins leave out 3% of the cell, where the density is under 0.001 electrons per bohr³.", "The remaining notes are on the crystal's structure and ground state.", "The ground state's moments on protactinium are the spins alone, without the orbital moments that spin–orbit coupling brings. The real moments on protactinium, and their order, may be quite different, or they may vanish.", "The magnetic order is undecided, since the lowest states are too close to rank with confidence. The spins lie 7.5 Å or more apart and hardly couple, so they would be paramagnetic at all but the lowest temperatures."]}, "run_times": {"this_property": ["Our DFT code, r²SCAN+rVV10 single point with Bader charges (11 atoms, 108 k-points, spin-polarised): 62 s on 16 vCPUs (Intel Xeon)."]}}